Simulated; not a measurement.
{"step": "Mo((CH3)3CN)2(N(CH3)2)2* → Mo((CH3)3CN)2(N(CH3)2)* + N(CH3)2*", "face": "Mo(110)", "about": "Part of a network of reactions for the thermal atomic layer deposition of Mo on itself. The slab was cut from the crystal at rev-vdW-DF2's lattice (a = 3.149 Å), and is 6.7 Å thick, with its lowest 50% of atoms held. In rev-vdW-DF2's tests of this slab with Cl, CO and an adatom, a finer k-mesh than the energies' moved an energy of adsorption by up to 0.03 eV (1.5%), a wider cell (where the site was the same) by 0.02 eV (0.8%), and more held layers by 0.02 eV (0.9%), where the percentages are of those energies' mean size. ", "method": "Plane-wave PAW DFT in our DFT code. rev-vdW-DF2 made the structures and vibrations, from starts that learned potentials proposed, and r²SCAN+rVV10, optB88-vdW and RPBE are single points on those structures. optB88-vdW is close kin to rev-vdW-DF2, so their agreement shows little, and RPBE has no dispersion, so it binds large fragments too weakly. A star marks what is adsorbed. Each fragment is alone in its cell on a clean face, where a film that grows is crowded and rough. Energies are electronic, with no zero-point energy unless they say so. The slab is Mo100, with its lowest 50 atoms held, in a cell of 1.75 nm² by 27.5 Å, with a dipole correction. Its k-mesh is 2×2 shifted for structures and 3×3 for energies, which are extrapolated from a Gaussian smearing of 0.2 eV. Each energy had a search for lower electronic states. rev-vdW-DF2's also tested for a magnet, and the other methods have spin only where it found one. Wavenumbers are with the slab held still, so by the reduced mass the stretch of a bond to one of its atoms is too low, by up to about half where that atom is much the lighter. Reactants and products are each at their lowest found, and apart, from runs that aren't among those timed here. For a metal complex that any cycle doses, a whole silane, H2, O2, O3 and N2O, that is only among the forms in which it lands from the gas. Free molecules and solids were relaxed in rev-vdW-DF2 too, in cells and meshes of their own, and each method has one cutoff for them and the slab. Atoms count as bonded within 1.22 times the sum of their covalent radii plus 0.1 Å, and hollows of different stacking aren't told apart.", "search": "The learned potential PET-MAD began 18 scans and 40 guesses with the bonds half made, and refined the lowest, which it also tried at 24 other places. DFT tried 1 of the lowest paths, and a lower one may exist. Moves between sites and conformers are taken to be faster than the step. One calculator jumped between all these structures, which is the likely cause of any warning on its trajectory's energy.", "known_errors": ["Against 15 barriers of small molecules on Ru, Rh, Ir and NiAl, derived from measurements (three are those of functionals that match molecular beams, one of them RPBE), the mean absolute error was 0.41 eV (46% of the mean size) in rev-vdW-DF2, 0.50 (55%) in r²SCAN+rVV10, 0.35 (39%) in optB88-vdW and 0.16 (18%) in RPBE. On average rev-vdW-DF2 put the 7 from the gas 0.56 eV (77%) too low, the 5 splittings on the surface 0.29 eV (31%) too low and the 3 recombinations 0.28 eV (22%) too high. In rev-vdW-DF2, 29 differences between them of over 0.2 eV (0.87 on average) were 58% off, and 86% had the right sign. So rev-vdW-DF2 missed our pass mark (0.2 eV and 25%, with differences under 50% off and 85% right in sign). RPBE met it. Trends between faces are barely tested. No measured case had a halogen, a precursor or a large ligand, or was on Mo or a silicide.", "In all 26 whole reactions that were checked against tabulated enthalpies (of metal halides, carbonyls and RuO₄), all four methods put the way from the gaseous precursor to the film too far uphill, by a mean 1.6 to 1.9 eV a molecule (47% to 57% of the mean size). Their spread doesn't show this error, and how it's shared among the steps is unknown.", "A random 162 steps were searched again on PET-MAD alone, about three times as hard and from another seed. In rev-vdW-DF2 its top was over 0.1 eV lower (about 14% of a typical barrier) in 24, and that much higher in 11. Only 10 of the lower ones were converged saddles that lead to the products, and those were at most 0.5 eV lower.", "As a test of the program alone, VASP made r²SCAN+rVV10 single points on the same structures for 1099 steps of smaller fragments without spin. Its barriers differed from our DFT code's by a mean 0.004 eV (0.6% of their mean size), and by at most 0.03."], "outcome": "The top is a saddle that was converged on DFT's forces, with a negative curvature along its mode. DFT relaxations from its two sides gave the structures before and after it. Those could stop at 0.05 eV/Å, so either may be a shelf and no true minimum.", "top_above_the_reactants_eV": {"rev-vdW-DF2": 0.71, "r²SCAN+rVV10": 0.74, "optB88-vdW": 0.68, "RPBE": 0.64, "range": "0.10 eV, 14% of their mean size (0.06 eV without RPBE)"}, "top_above_the_free_molecule_eV": {"rev-vdW-DF2": -3.97, "r²SCAN+rVV10": -4.54, "optB88-vdW": -4.01, "RPBE": 0.21, "range": "4.75 eV, 149% of their mean size (0.57 eV without RPBE)", "signs": "differ, but only by RPBE's"}, "reaction_energy_eV": {"rev-vdW-DF2": -1.05, "r²SCAN+rVV10": -1.15, "optB88-vdW": -0.97, "RPBE": -1.15, "range": "0.18 eV, 17% of their mean size (0.18 eV without RPBE)", "signs": "agree"}, "rates": {"about": "By transition-state theory, at kT/h over the highest in free energy of the top and the two sides, with no tunnelling, diffusion or count of equivalent paths. Where two fragments meet, a constant is per site, and is to be multiplied by both coverages. The adsorbate's atoms vibrate harmonically on a rigid slab, with imaginary modes and those under 50 cm⁻¹ raised to that, which understates the entropy of what is loosely bound.", "°C": [200, 300, 400], "forward": {"rev-vdW-DF2_zero_point_change_to_the_top_eV": -0.03, "rev-vdW-DF2_prefactor_over_the_top_at_300_°C_per_s": "1.2e+13", "log10_rate_constant_per_s": {"rev-vdW-DF2": [5.7, 7.1, 8.0], "r²SCAN+rVV10": [5.5, 6.8, 7.8], "optB88-vdW": [6.1, 7.4, 8.3], "RPBE": [6.5, 7.7, 8.5], "range": [1.0, 0.9, 0.7], "range_without_RPBE": [0.6, 0.6, 0.5]}}, "backward": {"rev-vdW-DF2_zero_point_change_to_the_top_eV": 0.04, "rev-vdW-DF2_prefactor_over_the_top_at_300_°C_per_s": "3.2e+12", "log10_rate_constant_per_s": {"rev-vdW-DF2": [-6.8, -3.4, -1.0], "r²SCAN+rVV10": [-8.1, -4.5, -2.0], "optB88-vdW": [-5.5, -2.3, -0.1], "RPBE": [-7.0, -3.6, -1.2], "range": [2.6, 2.2, 1.9], "range_without_RPBE": [2.6, 2.2, 1.9]}}, "from_the_gas": {"about": "Of an ideal gas that is trapped at every collision, and then either leaves or takes this step, on 15 sites a nm².", "collisions_per_site_and_s_at_10_Pa": [4500.0, 4100.0, 3700.0], "log10_chance_per_collision": {"rev-vdW-DF2": [0.0, 0.0, 0.0], "r²SCAN+rVV10": [0.0, 0.0, 0.0], "optB88-vdW": [0.0, 0.0, 0.0], "RPBE": [-12.2, -11.9, -11.6], "range": [12.2, 11.9, 11.6], "range_without_RPBE": [0.0, 0.0, 0.0]}}}, "in_rev-vdW-DF2": {"apart": {"Mo((CH3)3CN)2(N(CH3)2)2*": "Mo to 4 Mo; N to 1 Mo (×4)", "Mo((CH3)3CN)2(N(CH3)2)*": "Mo to 4 Mo; N to 2 Mo (×2); N to 1 Mo", "N(CH3)2*": "N to 2 Mo"}, "along_the_path": {"before": {"eV_against_the_top_on_the_structures_mesh": -0.71, "parting_Mo1–N34_Å": 2.19, "bonded": "Mo to 4 Mo; N to 1 Mo (×4)"}, "top": {"eV_against_the_top_on_the_structures_mesh": 0.0, "parting_Mo1–N34_Å": 2.81, "bonded": "Mo to 4 Mo; N to 1 Mo (×3); N to 2 Mo"}, "after": {"eV_against_the_top_on_the_structures_mesh": -0.2, "parting_Mo1–N34_Å": 3.42, "bonded": "Mo to 4 Mo; N to 1 Mo (×3); H to 1 Mo (×2); N to 2 Mo"}}, "at_the_top": {"bonds_to_the_slab_Å": {"Mo1–Mo(s)": [2.66, 2.68, 2.82, 2.82], "N15–Mo(s)": [2.0], "N29–Mo(s)": [2.0], "N34–Mo(s)": [2.24, 2.59], "N43–Mo(s)": [2.19]}, "own_bonds_Å": {"C2–C6": 1.54, "C6–C7": 1.54, "C6–C11": 1.54, "Mo1–N15": 2.04, "C6–N15": 1.49, "C16–C20": 1.54, "C20–C21": 1.54, "C20–C25": 1.54, "Mo1–N29": 2.04, "C20–N29": 1.49, "C30–N34": 1.47, "N34–C35": 1.47, "Mo1–N43": 2.16, "C39–N43": 1.46, "N43–C44": 1.46}, "bader_charge_e": -1.68, "bader_charges_e": {"Mo1": 1.1, "C2": 0.02, "C6": 0.35, "C7": 0.01, "C11": 0.01, "N15": -1.13, "C16": 0.02, "C20": 0.35, "C21": 0.01, "C25": 0.01, "N29": -1.13, "C30": 0.29, "N34": -1.11, "C35": 0.29, "C39": 0.27, "N43": -1.09, "C44": 0.27}, "work_function_eV": {"clean": 4.84, "with_it": 3.54}, "d_band_centre_of_the_bonded_atoms_when_clean_eV": -0.2, "largest_move_of_a_slab_atom_Å": 0.35, "wavenumbers_cm-1": "241i 53 63 64 72 82 83 104 114 122 146 174 179 183 191 193 197 200 202 204 224 227 243 244 247 258 263 264 277 283 293 298 332 338 354 359 367 370 400 403 438 483 485 496 520 520 525 533 548 760 766 879 880 883 884 890 903 904 905 928 931 985 986 997 998 999 1008 1055 1062 1087 1104 1104 1116 1135 1137 1163 1169 1169 1174 1184 1186 1315 1316 1324 1326 1334 1347 1351 1353 1354 1375 1388 1392 1392 1395 1403 1405 1407 1415 1415 1421 1428 1434 1436 1438 1438 1444 1461 1472 1473 1481 2768 2772 2802 2806 2852 2853 2861 2861 2864 2866 2866 2868 2894 2896 2919 2924 2925 2929 2975 2976 2984 2985 2987 2989 2997 2999 3062 3063 3063 3065", "structure_Å": "Mo1 0.00 0.00 2.14; C2 -2.37 3.28 3.55; H3 -3.02 3.63 4.36; H4 -2.78 3.68 2.60; H5 -1.38 3.72 3.71; C6 -2.36 1.74 3.52; C7 -1.67 1.21 4.80; H8 -1.68 0.11 4.82; H9 -2.18 1.57 5.70; H10 -0.62 1.55 4.85; C11 -3.84 1.33 3.53; H12 -4.00 0.25 3.65; H13 -4.32 1.65 2.58; H14 -4.37 1.84 4.34; N15 -1.63 1.22 2.34; C16 3.89 -1.14 3.55; H17 3.97 -0.06 3.69; H18 4.40 -1.41 2.60; H19 4.44 -1.64 4.36; C20 2.43 -1.64 3.52; C21 2.53 -3.18 3.53; H22 1.56 -3.68 3.67; H23 3.19 -3.50 4.34; H24 2.98 -3.53 2.58; C25 1.71 -1.16 4.80; H26 2.22 -1.53 5.70; H27 0.67 -1.53 4.82; H28 1.69 -0.06 4.85; N29 1.69 -1.13 2.34; C30 0.89 3.30 2.65; H31 0.61 2.90 3.65; H32 -0.08 3.57 2.17; H33 1.48 4.22 2.80; N34 1.62 2.29 1.87; C35 2.81 1.94 2.65; H36 2.54 1.54 3.65; H37 3.48 2.80 2.80; H38 3.39 1.11 2.16; C39 -0.71 -3.03 2.69; H40 0.29 -3.22 2.25; H41 -1.40 -3.86 2.42; H42 -0.60 -3.05 3.79; N43 -1.24 -1.76 2.20; C44 -2.62 -1.68 2.69; H45 -2.68 -1.58 3.79; H46 -3.13 -0.80 2.25; H47 -3.18 -2.61 2.42; Mo(s) -1.79 1.24 0.34; Mo(s) -0.98 -1.39 0.06; Mo(s) 0.91 1.29 0.00; Mo(s) 1.76 -1.27 0.34; Mo(s) 2.66 3.76 0.01"}}, "notes": ["Whatever has over nine atoms other than H is in a wider cell than the rest. Each energy is taken against its own cell's clean slab."], "run_times": ["a search for a fragment's poses with the learned potential PET-MAD (147 atoms): 1,526 s on 16 vCPUs (AMD EPYC).", "a search for a step's saddles with the learned potential PET-MAD (147 atoms): 1,237 s on 16 vCPUs (AMD EPYC).", "rev-vdW-DF2 search for a saddle and its ends in our DFT code, with the learned potential PET-MAD choosing the steps (147 atoms): 854 s on 16 vCPUs (AMD EPYC).", "rev-vdW-DF2 relaxation of a slab in our DFT code (100 atoms): 112 s on 16 vCPUs (AMD EPYC).", "rev-vdW-DF2 single point on a slab in our DFT code, with a search for lower electronic states, 2 runs (100 atoms): 46 to 698 s each on 16 vCPUs (AMD EPYC).", "r²SCAN+rVV10 single point on a slab in our DFT code, with a search for lower electronic states, 2 runs (100 to 147 atoms): 311 to 342 s each on 16 vCPUs (AMD EPYC).", "optB88-vdW single point on a slab in our DFT code, with a search for lower electronic states, 2 runs (100 to 147 atoms): 82 to 132 s each on 16 vCPUs (AMD EPYC).", "RPBE single point on a slab in our DFT code, with a search for lower electronic states, 2 runs (100 to 147 atoms): 78 to 94 s each on 16 vCPUs (AMD EPYC).", "a run of our DFT code that needed more memory (147 atoms): 202 s on 16 vCPUs (AMD EPYC).", "rev-vdW-DF2 single point on a slab in our DFT code, with a search for lower electronic states (147 atoms): 254 s on 32 vCPUs (AMD EPYC).", "rev-vdW-DF2 force constants of an adsorbate by finite differences in our DFT code, 8 runs (147 atoms): 1,084 to 1,638 s each on 16 vCPUs (AMD EPYC)."]}